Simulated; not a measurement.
{"material": "amorphous Pd₄₀Cu₂₀Ni₂₀P₂₀", "nominal_atomic_percent": {"Cu": 20.0, "Ni": 20.0, "P": 20.0, "Pd": 40.0}, "how_its_cells_were_made": "The learned potential PET-MAD-S 1.6 cooled 6 melts of about 100 atoms (starting temperature 1600 to 1700 K) at 18 K/ps, with its pressure corrected to DFT's, to 45% of their starting temperature, and then to 300 K in a few ps. VASP, in r²SCAN at one k-point, without spin, then relaxed each glass's atoms and volume at 0 K. So fast a quench leaves more disorder than a real glass has, and the composition may really crystallise or unmix.", "cell": "Number 2 of 6. One cell's values scatter about the glass's.", "atoms_in_the_cell": {"Cu": 20, "Ni": 20, "P": 20, "Pd": 40}, "structure": {"method": "A learned potential's quench, relaxed in r²SCAN by VASP.", "cubic_cell_side_angstrom": 10.973, "positions_angstrom": {"Cu": [[1.65, 6.6, 9.4], [4.28, 3.83, 10.74], [1.43, 7.69, 0.55], [7.19, 7.82, 9.21], [5.65, 5.38, 1.36], [4.51, 3.91, 4.14], [4.86, 5.95, 6.35], [1.45, 0.9, 6.46], [0.74, 7.41, 5.42], [4.93, 7.09, 8.69], [3.62, 6.2, 10.77], [7.77, 8.96, 3.15], [1.2, 5.67, 7.17], [2.95, 7.94, 4.41], [6.79, 3.67, 2.72], [6.5, 3.06, 0.23], [3.43, 8.57, 10.14], [2.21, 10.28, 4.64], [3.66, 7.83, 1.77], [5.56, 7.67, 0.04]], "Ni": [[3.35, 1.83, 4.99], [10.58, 2.46, 7.18], [9.52, 7.16, 6.79], [4.89, 1.99, 9.07], [9.87, 4.92, 7.94], [6.53, 5.41, 10.08], [3.45, 1.24, 10.97], [9.68, 6.46, 4.45], [2.19, 9.94, 0.92], [9.14, 4.07, 3.79], [9.62, 8.9, 5.0], [8.99, 0.1, 3.83], [0.78, 9.57, 6.72], [1.18, 8.98, 9.34], [5.12, 9.17, 3.79], [6.14, 8.98, 7.34], [2.13, 3.25, 6.69], [9.32, 0.05, 6.49], [2.22, 1.98, 8.84], [0.04, 4.39, 5.49]], "P": [[9.89, 5.62, 2.46], [4.39, 0.32, 3.57], [1.86, 10.97, 10.04], [0.85, 3.76, 8.38], [3.64, 1.58, 7.17], [9.06, 10.41, 1.76], [5.47, 4.14, 8.77], [0.47, 7.74, 7.73], [8.92, 1.4, 8.23], [8.92, 5.05, 5.92], [8.29, 8.99, 6.74], [2.54, 2.94, 1.24], [5.67, 0.91, 10.9], [1.8, 3.32, 4.5], [1.68, 8.66, 2.68], [8.2, 2.12, 3.73], [8.74, 5.32, 9.8], [4.84, 8.22, 5.78], [6.0, 7.91, 2.19], [10.92, 10.66, 5.06]], "Pd": [[8.02, 1.09, 10.41], [4.47, 10.62, 5.93], [0.02, 0.33, 8.66], [7.46, 9.5, 0.44], [8.62, 4.22, 0.96], [0.84, 1.54, 0.4], [8.13, 6.92, 0.44], [4.69, 2.38, 2.04], [10.12, 3.02, 9.84], [5.5, 10.03, 9.53], [7.14, 7.48, 5.36], [3.08, 10.44, 8.2], [7.09, 10.31, 5.23], [10.03, 8.08, 2.21], [0.61, 3.73, 2.44], [2.92, 7.75, 7.14], [7.6, 6.27, 2.92], [8.53, 9.89, 8.79], [4.95, 6.45, 3.74], [5.19, 3.24, 6.7], [6.01, 1.75, 4.53], [3.2, 4.99, 2.06], [9.86, 7.49, 9.38], [7.0, 0.81, 2.06], [0.29, 10.5, 2.75], [6.8, 4.71, 5.04], [3.42, 4.97, 8.33], [2.36, 1.17, 2.72], [1.1, 6.45, 3.05], [7.26, 5.8, 7.58], [10.77, 5.8, 0.37], [8.31, 2.63, 6.0], [10.8, 1.94, 4.51], [9.55, 1.78, 1.77], [6.74, 0.81, 7.56], [7.64, 3.33, 8.7], [1.75, 4.21, 10.46], [4.77, 10.23, 1.4], [10.41, 9.9, 0.03], [2.63, 5.4, 5.08]]}}, "density": {"method": "The volume that VASP's r²SCAN gave after the learned potential's quench.", "known_error": "Against 31 measured amorphous metals it was 3% high on average, and its root-mean-square error in a change was 9%.", "g_per_cm3": 9.2}, "resistivity": {"method": "Calculated by the Kubo–Greenwood formula, in r²SCAN without spin, by our plane-wave PAW DFT code, at 500 eV on a shifted 3×3×3 mesh. The formula's delta function is broadened to a half-width of 0.1 eV at 1/e of its height. The conductivity is averaged over the axes. The structure is VASP's relaxed one, with no thermal motion, so the temperature enters only by the Fermi function. Spin–orbit coupling, localisation beyond the cell, and a real sample's impurities, voids and surfaces are left out.", "known_error": "It narrowly missed our bar on 93 measured amorphous metals with under 40% of Mn, Fe and Co. It was about 10% low on average, and the root-mean-square error of the logarithm was 26% (32% among films), against 53% for one constant. By a split made afterwards, the 71 that are based on transition metals give 21% against 28%, with 83% of clearly different pairs in the right order, where our bar is 85%. All ten that measure over 300 µΩ cm came out at 0.4 to 0.7 of that. Only one of the 93 held nitrogen, and none was a boride or phosphide of an early transition metal.", "cautions": ["Some of these results are doubtful; see the notes after them."], "at_300_k_microohm_cm": 144.0, "at_other_broadenings_microohm_cm": {"0.05 eV": 175.0, "0.2 eV": 143.0, "0.4 eV": 151.0}, "notes_on_the_results": {"cautions": ["In this cell, the program found no broadening at which the conductivity is level at 300 K.", "Halving or doubling the broadening changes it by over a fifth, so it isn't converged.", "Among the checked alloys that were calculated at 100 to 200 µΩ cm, one constant did as well as this method (22%), so a small difference from another such alloy may not be real."]}}, "density_of_states": {"method": "Our sums over the same levels, in r²SCAN without spin, by our plane-wave PAW DFT code, each broadened by exp(−x²/s²) with s = 0.15 eV, and counting both spins.", "known_error": "It wasn't checked against measurements. A measured Sommerfeld coefficient is larger than the bare one, by the electrons' coupling to vibrations and spins.", "at_the_fermi_level_per_ev_and_atom": 0.41}, "run_times": ["r²SCAN ground state and Kubo–Greenwood sums in our DFT code (100 atoms): 252 s on 16 vCPUs (AMD EPYC)."]}